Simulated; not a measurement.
{"formula": "LaCuCl4", "space_group": "I4_1/amd", "property": "spin–orbit splittings at the band edges", "method": {"name": "r²SCAN with spin–orbit coupling", "program": "dft", "known_error": "In our tests on 11 semiconductors with no atom heavier than tellurium, r²SCAN's split-off energies were typically 5% under the measured ones (in Carrier and Wei, arXiv:cond-mat/0403409), while its gaps are usually too narrow, and its spin splittings have had only one test against measurement (Sakano et al., arXiv:1205.3005)."}, "notes": ["The bands, and so the gap, were made self-consistent with spin–orbit coupling, with no atom moved.", "The crystal has an inversion, which with time reversal keeps every level twofold, so no band's spins are split.", "Coordinates of k are in the reciprocal axes of the conventional cell.", "The remaining notes are on the crystal's structure and ground state.", "r²SCAN binds monovalent Cu in halides too weakly against divalent Cu and the metal, by 0.3 to 0.5 eV for each Cu atom in our tests against measurement. So it makes the real CuCl, CuBr and CuI unstable, and halides with less Cu too stable.", "r²SCAN+rVV10 puts Cu's and Ag's filled d levels too high, so such a compound's gap is typically 1 to 2 eV too narrow, and can close."], "values": {"r²SCAN_gap_without_the_coupling_eV": 2.26, "r²SCAN_gap_with_the_coupling_eV": 2.16, "valence_top_at": "near k = (0, 0, 0.17)", "conduction_bottom_at": "near k = (0, 0, 0.67)", "valence_spin_splitting_meV": 0, "valence_spin_splitting_coefficient_α_eV_Å": 0, "conduction_spin_splitting_meV": 0, "conduction_spin_splitting_coefficient_α_eV_Å": 0}, "structure": {"origin_choice": 2, "cell": {"a": 8.893, "c": 8.12}, "sites": [["La", "4a", 0, 0.75, 0.125], ["Cu", "4b", 0, 0.25, 0.375], ["Cl", "16h", 0, 0.0628, 0.1856]], "relaxed_in": "r²SCAN+rVV10", "starting_structure": "a calculated one from the Alexandria database"}, "ground_state": {"method": "r²SCAN+rVV10", "program": "dft", "energy_above_hull_meV_per_atom": 82, "magnetic_order": "none"}, "notes_on_the_results": {"notes": ["Without the coupling, neither edge is a threefold level that lies clear of the other bands, so no split-off energy is given."]}, "run_times": {"this_property": ["r²SCAN single point, 2 runs (12 atoms): 9 s (3×3×3 k-mesh) and 15 s (5×5×5 k-mesh) on 4 vCPUs (Intel Xeon).", "r²SCAN single point with band energies, 2 runs (12 atoms, 3×3×3 k-mesh): 15 s (bands at 18 k-points) and 23 s (bands at 38 k-points) on 4 vCPUs (Intel Xeon).", "r²SCAN+SOC single point with band energies (12 atoms, 3×3×3 k-mesh, with a search for the band edges over many further k-points): 10 s on 16 vCPUs (Intel Xeon).", "Together these used 6.8 vCPU-minutes."]}}